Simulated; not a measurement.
{"formula": "Cs2CdSn3Se8", "space_group": "P2_12_12_1", "property": "point defect", "of": {"defect": "Cd on Sn's site", "site": ["Sn", "4a", 0.2341, 0.4258, 0.9847]}, "method": {"name": "r²SCAN+rVV10 supercell at one k-point, searched from several starting structures in PBEsol, corrected for its size, and set against HSE06's band edges", "program": "VASP 6.6.1, with our DFT code for the band edges and the permittivity, and pydefect 0.10.1 for the correction", "known_error": "This sort of defect wasn't checked systematically, but donors' levels deeper than 0.1 eV were 0.4 eV from measured ones on average, and anion vacancies' 0.6 eV, and localised holes were up to 0.8 eV too deep; formation energies were 0.5 eV off for Schottky and Frenkel pairs, nearly all in halides, and a like calculation of neutral oxygen vacancies was 0.8 eV off."}, "notes": ["Charges from +2 to −2 were calculated, in a supercell of 112 atoms whose images lie 15.0 Å apart. There, at one mean-value k-point, away from Γ, VASP relaxed 20 defect structures with PBEsol, and then, with r²SCAN+rVV10, the best at each charge that the defect held. A relaxation stops, often at its first step in the second functional, once it is predicted to gain under 4 meV more in the first or 8 meV in the second, and that gain is counted. One that runs out of steps may have up to 50 meV left. The size correction (after Kumagai and Oba) uses a static permittivity taken as 7.8 to 11.7 by axis. In our DFT code's perturbation theory with r²SCAN a polar vibration is too near zero in frequency to fix the permittivity, and that vibration is taken as real and very soft. Of three sites it is on the one that is lowest at a charge of −2, by 0.06 and 0.22 eV in PBEsol. Its other charges were started only there, and on another site its levels may differ.", "The remaining notes are on the crystal's structure and ground state.", "The gap in r²SCAN+rVV10 is typically 20 to 30% too narrow, by our tests."], "caution": "Some of these results are doubtful; see the notes after them.", "values": {"host_band_gap_eV": 2.02, "stable_charges": [2, 0, -1, -2], "further_charges_may_be_stable": true, "transition_levels": [{"charges": "+2/0", "above_valence_band_eV": 0.51, "below_conduction_band_eV": 1.5}, {"charges": "0/-1", "above_valence_band_eV": 1.16, "below_conduction_band_eV": 0.86}, {"charges": "-1/-2", "above_valence_band_eV": 1.3, "below_conduction_band_eV": 0.72, "kind": "hole localised at the defect"}], "formation_energy_with_fermi_level_at_valence_band_top_eV": {"+2": 0.21, "0": 1.23, "-1": 2.39, "-2": 3.69}, "formation_energy_with_fermi_level_in_mid_gap_eV": 1.23, "growth_for_these_energies": {"favours_the_defect": "most", "chemical_potentials_from_elements_at_0_K_eV": {"Cd": -1.44, "Sn": -1.43}, "in_equilibrium_with": ["solid CdSe from the Materials Project", "solid CsSnSe₃ from the Materials Project"]}, "opposite_growth": {"chemical_potentials_from_elements_at_0_K_eV": {"Cd": -1.3, "Sn": -0.58}, "in_equilibrium_with": ["solid SnSe₂ from the Materials Project", "solid CsSnSe₂ from Alexandria"], "adds_to_formation_energy_eV": 0.7}, "unpaired_electrons": {"+2": 0, "0": 0, "-1": 1, "-2": 0}, "capture_of_a_carrier": {"charge_before": -1, "captures": "electron", "zero_phonon_line_eV": 0.71, "relaxation_energy_eV": 0.6, "mean_phonon_energy_meV": 17, "huang_rhys_factor": 35.7, "classical_barrier_to_nonradiative_capture_eV": 0.01, "emission_peak_if_radiative_eV": null, "emission_width_at_300_K_eV": null}}, "structure": {"cell": {"a": 7.962, "b": 12.67, "c": 18.559}, "sites": [["Cs", "4a", 0.2442, 0.1844, 0.1565], ["Cs", "4a", 0.249, 0.8787, 0.0499], ["Cd", "4a", 0.0169, 0.9978, 0.3461], ["Sn", "4a", 0.0077, 0.479, 0.6535], ["Sn", "4a", 0.2341, 0.4258, 0.9847], ["Sn", "4a", 0.2393, 0.4433, 0.3231], ["Se", "4a", 0.0088, 0.1163, 0.9499], ["Se", "4a", 0.0151, 0.107, 0.7376], ["Se", "4a", 0.0253, 0.8751, 0.2298], ["Se", "4a", 0.0337, 0.8682, 0.4587], ["Se", "4a", 0.2358, 0.6323, 0.1588], ["Se", "4a", 0.2352, 0.6239, 0.9542], ["Se", "4a", 0.2411, 0.8596, 0.8506], ["Se", "4a", 0.2411, 0.6418, 0.3546]], "relaxed_in": "r²SCAN+rVV10", "starting_structure": "a measured one from the Crystallography Open Database"}, "ground_state": {"method": "r²SCAN+rVV10", "program": "our DFT code", "energy_above_hull_meV_per_atom": 0, "magnetic_order": "none"}, "notes_on_the_results": {"notes": ["Aligned by the mean electrostatic potential, HSE06's valence-band top lies 0.27 eV below r²SCAN+rVV10's, and its conduction-band bottom 0.23 eV above r²SCAN+rVV10's, whose gap is 1.52 eV with the supercell's settings. These values leave out spin–orbit coupling, which narrows the ground state's gap by 0.08 eV. Unless it is said below, a deep level stays put while those edges move, so its depth changes by that edge's shift.", "The level (+2/0) takes more than one electron at once, and there the charge +1 lies at most 0.51 eV higher (which is what a free hole adds to the charge of 0), so the size of any negative U isn't known. At the level (−1/−2) the hole is localised on a pair of Se that were 3.77 Å apart. Its energy is taken from the orbital that it empties, in the distorted cell with that orbital filled, since r²SCAN would spread it out, and moves with the valence-band top from r²SCAN to HSE06.", "At a charge of −2, it has 4 Se at 2.59 to 2.73 Å, where Sn had 4 Se at 2.49 to 2.57 Å. At a charge of 0, it has 3 Se at 2.53 to 2.62 Å, where Sn had 4 Se at 2.49 to 2.57 Å (of which 1 Se is now 4.10 Å away), and lies 0.6 Å off the site, and one Se atom has moved 1.0 Å away from the defect's site, and two Se have formed a bond of 2.37 Å. At a charge of +2, it has 3 Se at 2.56 to 2.66 Å, where Sn had 4 Se at 2.49 to 2.57 Å (of which 2 Se are now 3.39 to 3.67 Å away), and lies 1.6 Å off the site, and one Se atom has moved 1.4 Å towards the defect's site, and two Se have formed a bond of 2.38 Å. At a charge of −1 the defect has the localised hole. It is shared by two Se, which close from 3.77 to 3.12 Å and hold 38% and 32% of its orbital.", "At a charge of −1 the defect can capture an electron from the conduction-band bottom, which frees 0.71 eV. The atoms then move, by 8.0 amu^½ Å in mass-weighted distance, and give 0.60 eV to phonons, so the emission peaks at 0.12 eV. Of that relaxation, 0.07 eV is the correction for the cell's size, mostly for the ions' polarisation beyond it. The motion and its forces are only those within the cell. By the forces that set off that motion, the phonons' mean energy is 17 meV, and so the Huang–Rhys factor is 36. That makes the band 0.24 eV wide at half its height in the cold, and 0.42 eV at 300 K. The two states' parabolas cross 0.01 eV up, which is the classical barrier to capture without light. Any error in HSE06's gap passes into these energies. Stiff modes rule the phonons' mean energy, so the Huang–Rhys factor is a lower bound. By these energies so much of what the capture frees goes to phonons that it would hardly give light, so its peak and width are only for information. In our tests in GaN, this method's emission peaks were 0.15 to 0.9 eV too low.", "With the Fermi level less than 0.17 eV below the conduction-band bottom its energy is below zero, so it would form until it had pushed the Fermi level back.", "The charge −1 is stable by only 0.07 eV, which is within this method's error, so it may not be stable at all. This Cd has no valence electron left to give once the defect's charge is −2, so at 0 and +2 the further holes are on the host's atoms. Only the nearest neighbours are listed, so longer bonds may be left out."]}, "run_times": {"this_property": ["Our DFT code, r²SCAN single point, 2 runs (56 atoms): 22 s (6 k-points) and 2.6 min (24 k-points) on 16 vCPUs.", "Our DFT code, r²SCAN single point with band energies, 3 runs (56 atoms, 6 k-points): from 2.4 min (bands at 27 k-points) to 6.4 min (bands at 14 k-points) on 16 vCPUs (Intel Xeon), summing to 13 min.", "Our DFT code, HSE06 single point with band energies (56 atoms, 4 k-points, bands at 1 k-point): 24 min on 32 vCPUs (Intel Xeon).", "Our DFT code, r²SCAN single point with band energies (56 atoms, 18 k-points, bands at 4 k-points): 55 s on 16 vCPUs (AMD EPYC).", "Our DFT code, r²SCAN DFPT Γ-point phonons, permittivity and Born charges with their ground state (56 atoms, 12 k-points, 24-point k-mesh for the density and further k-points of its own for the field's response): 31 min on 16 vCPUs (AMD EPYC).", "pydefect, finite-size charge corrections, 28 runs: 2 to 9 s each on 4 vCPUs, summing to 84 s.", "Its runs, timed or not, include those on the perfect crystal, and any on an element, but not those behind its hull of competing phases."]}}